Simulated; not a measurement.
{"formula": "MnRuIr2", "space_group": "P4/mmm", "property": "magnetic moments under pressure", "method": {"name": "r²SCAN, from cells of slightly less and more volume with the shape and atoms relaxed, at 0 K", "program": "dft", "known_error": "In our tests of r²SCAN on three strongly magnetic metals, the net moment's fall with pressure was within 12% of the measured one in two of them, but three times too small in YFe₂, and in 29 crystals whose d ln m/d ln V was 1 or more, another meta-GGA found no magnetic order in half, and typically differed by a factor of two in the rest."}, "notes": ["The values leave out spin–orbit coupling.", "The remaining notes are on the crystal's structure and ground state.", "r²SCAN can give a metal moments that are too large, or that the real one lacks, and can choose the wrong order."], "caution": "The crystal's structure or ground state is in some doubt; see the notes after the results.", "structure": {"cell": {"a": 3.822, "c": 3.766}, "sites": [["Mn", "1a", 0, 0, 0], ["Ru", "1c", 0.5, 0.5, 0], ["Ir", "2e", 0, 0.5, 0.5]], "relaxed_in": "r²SCAN", "starting_structure": "a calculated one from the Alexandria database"}, "values": {"log_moment_slope_with_log_volume": 1.87, "hydrostatic_bulk_modulus_GPa": 263}, "ground_state": {"method": "r²SCAN", "program": "dft", "energy_above_hull_meV_per_atom": 93, "magnetic_order": "antiferromagnetic", "kind_of_order_is_decided_in_this_method": false}, "notes_on_the_results": {"notes": ["With 2% less and more volume (steps of 0.02 in ln V), and the shape and atoms relaxed, in the same magnetic order, the pressure changes by +5.52 and −4.98 GPa, which is a bulk modulus of 263 GPa. Each 1% of volume changes a by 0.36% and c by 0.29%.", "The integral of the spin density's size, which is 1.18 μB per atom, changes by −3.78% when squeezed and by +3.70% when stretched, so d ln m/d ln V is 1.87.", "The remaining notes are on the crystal's structure and ground state.", "The magnetic order is undecided, since the lowest states are too close to rank with confidence.", "In its magnetic order, a distortion shifts atoms by up to 0.01 Å, which is averaged out in the structure that is given."]}, "run_times": {"this_property": ["r²SCAN relaxation in a fixed cell, 5 runs (16 atoms, 392 k-points, spin-polarised): from 36 s (3 steps) to 87 s (4 steps) on 16 vCPUs, summing to 4.6 min."]}}